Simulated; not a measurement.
{"formula": "Sc2ZrAu4Zn2", "space_group": "Amm2", "property": "plasma frequency and Fermi velocity", "method": {"name": "r²SCAN", "program": "The DFT code and BoltzTraP2 26.3.1", "known_error": "In our tests on 28 metals, its plasma frequencies missed the measured ones by 13% in the median and were mostly too high, most of all in the magnets Fe and FeSn, at 1.7 and 2.6 times the measured."}, "notes": ["BoltzTraP2 interpolated the bands from 216 irreducible k-points. The sums over the Fermi surface are at 300 K, without spin–orbit coupling. The plasma frequency is Drude's, unscreened. All electrons are taken to have one mean free path λ, which isn't calculated. Correlations that make electrons heavier are left out."], "structure": {"cell": {"a": 3.462, "b": 12.617, "c": 7.581}, "sites": [["Sc", "4d", 0, 0.1861, 0], ["Zr", "2a", 0, 0, 0.3907], ["Au", "2a", 0, 0, 0.7753], ["Au", "2b", 0.5, 0, 0.0785], ["Au", "4e", 0.5, 0.1769, 0.3094], ["Zn", "4e", 0.5, 0.1366, 0.6526]], "relaxed_in": "r²SCAN", "starting_structure": "a calculated one, made by putting other elements into a structure from the Materials Project or the Crystallography Open Database and relaxing it with the learned potential PET-OMat"}, "values": {"plasma_frequency_eV": 3.04, "rms_fermi_velocity_1e5_m_per_s": 3.32, "resistivity_times_mean_free_path_1e-16_ohm_m2": 19.4, "lowest_plasma_frequency_eV": 2.08, "highest_plasma_frequency_eV": 4.25, "resistivity_times_mean_free_path_along_best_axis_1e-16_ohm_m2": 10.1, "resistivity_times_mean_free_path_along_worst_axis_1e-16_ohm_m2": 38.8}, "ground_state": {"method": "r²SCAN", "program": "dft", "energy_above_hull_meV_per_atom": 54, "magnetic_order": "none"}, "notes_on_the_results": {"notes": ["The plasma frequency is 4.25 eV along a, 2.30 along b and 2.08 along c, with a root mean square of 3.04. On their own k-mesh, these sums have 0.59 states per eV and atom at the Fermi level.", "The resistivity times λ is 10.1 × 10⁻¹⁶ Ω m² along a, 33.4 along b and 38.8 along c, with a harmonic mean of 19.4."]}, "run_times": {"this_property": ["r²SCAN single point with band energies (9 atoms, 288 k-points, bands at 90 k-points): 39 s on 4 vCPUs (AMD EPYC).", "r²SCAN single point with band energies, 2 runs (9 atoms, 288 k-points): 19 s (bands at 216 k-points) and 25 s (bands at 320 k-points) on 16 vCPUs (AMD EPYC).", "BoltzTraP2, band interpolation and Boltzmann transport, 2 runs (9 atoms, 6 bands): 4 s (216 irreducible k-points) and 5 s (90 irreducible k-points) on 4 vCPUs (AMD EPYC).", "Together these used 15 vCPU-minutes."]}}